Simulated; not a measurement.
{"step": "SiI2N(CH3)2* → SiIN(CH3)2* + I*", "face": "tetragonal WSi₂(112)", "about": "Part of a network of reactions for the thermal atomic layer deposition of WSi2 on itself. The slab was cut from the crystal at rev-vdW-DF2's lattice (a = 3.226, c = 7.858 Å), and is 8.4 Å thick, with its lowest 57% of atoms held and Si outermost. In rev-vdW-DF2 it had the lowest surface energy of 19 endings of 9 low-index faces that aren't polar, each in its smallest cell, at chemical potentials midway between those of the film's equilibria with its two neighbouring solids. In rev-vdW-DF2's tests of this slab with Cl, CO and an adatom, a finer k-mesh than the energies' moved an energy of adsorption by up to 0.005 eV (0.3%), a wider cell (where the site was the same) by 0.04 eV (2.4%), and more held layers by 0.09 eV (5.5%), where the percentages are of those energies' mean size. Its outer atoms shift off their symmetric places, in patterns that lie within 0.02 eV a cell of one another. The film is taken to be this form of the crystal, though it may grow in another, or be amorphous.", "method": "Plane-wave PAW DFT in our DFT code. rev-vdW-DF2 made the structures and vibrations, from starts that learned potentials proposed, and r²SCAN+rVV10, optB88-vdW and RPBE are single points on those structures. optB88-vdW is close kin to rev-vdW-DF2, so their agreement shows little, and RPBE has no dispersion, so it binds large fragments too weakly. A star marks what is adsorbed. Each fragment is alone in its cell on a clean face, where a film that grows is crowded and rough. Energies are electronic, with no zero-point energy unless they say so. The slab is W24Si60, with its lowest 48 atoms held, in a cell of 1.24 nm² by 25 Å, with a dipole correction. Its k-mesh is 2×2 shifted for structures and 3×3 for energies, which are extrapolated from a Gaussian smearing of 0.2 eV. Each energy had a search for lower electronic states. rev-vdW-DF2's also tested for a magnet, and the other methods have spin only where it found one. Wavenumbers are with the slab held still, so by the reduced mass the stretch of a bond to one of its atoms is too low, by up to about half where that atom is much the lighter. Reactants and products are each at their lowest found, and apart, from runs that aren't among those timed here. Atoms count as bonded within 1.22 times the sum of their covalent radii plus 0.1 Å, and hollows of different stacking aren't told apart.", "search": "The learned potential PET-MAD began 18 scans and 40 guesses with the bonds half made, and refined the lowest, which it also tried at 24 other places. Another learned potential climbed from 32 copies of the lowest tops. DFT tried 3 of the lowest paths, and a lower one may exist. Moves between sites and conformers are taken to be faster than the step. One calculator jumped between all these structures, which is the likely cause of any warning on its trajectory's energy.", "known_errors": ["Against 15 barriers of small molecules on Ru, Rh, Ir and NiAl, derived from measurements (three are those of functionals that match molecular beams, one of them RPBE), the mean absolute error was 0.41 eV (46% of the mean size) in rev-vdW-DF2, 0.50 (55%) in r²SCAN+rVV10, 0.35 (39%) in optB88-vdW and 0.16 (18%) in RPBE. On average rev-vdW-DF2 put the 7 from the gas 0.56 eV (77%) too low, the 5 splittings on the surface 0.29 eV (31%) too low and the 3 recombinations 0.28 eV (22%) too high. In rev-vdW-DF2, 29 differences between them of over 0.2 eV (0.87 on average) were 58% off, and 86% had the right sign. So rev-vdW-DF2 missed our pass mark (0.2 eV and 25%, with differences under 50% off and 85% right in sign). RPBE met it. Trends between faces are barely tested. No measured case had a halogen, a precursor or a large ligand, or was on Mo or a silicide.", "A random 162 steps were searched again on PET-MAD alone, about three times as hard and from another seed. In rev-vdW-DF2 its top was over 0.1 eV lower (about 14% of a typical barrier) in 24, and that much higher in 11. Only 10 of the lower ones were converged saddles that lead to the products, and those were at most 0.5 eV lower.", "As a test of the program alone, VASP made r²SCAN+rVV10 single points on the same structures for 1099 steps of smaller fragments without spin. Its barriers differed from our DFT code's by a mean 0.004 eV (0.6% of their mean size), and by at most 0.03."], "outcome": "The top is a saddle that was converged on DFT's forces, with a negative curvature along its mode. DFT relaxations from its two sides gave the structures before and after it. Those could stop at 0.05 eV/Å, so either may be a shelf and no true minimum.", "top_above_the_reactants_eV": {"rev-vdW-DF2": 0.04, "r²SCAN+rVV10": 0.06, "optB88-vdW": 0.05, "RPBE": 0.05, "range": "0.02 eV, of values near zero (0.02 eV without RPBE)"}, "reaction_energy_eV": {"rev-vdW-DF2": -0.27, "r²SCAN+rVV10": -0.31, "optB88-vdW": -0.28, "RPBE": -0.5, "range": "0.23 eV, 68% of their mean size (0.04 eV without RPBE)", "signs": "agree"}, "rates": {"about": "By transition-state theory, at kT/h over the highest in free energy of the top and the two sides, with no tunnelling, diffusion or count of equivalent paths. Where two fragments meet, a constant is per site, and is to be multiplied by both coverages. The adsorbate's atoms vibrate harmonically on a rigid slab, with imaginary modes and those under 50 cm⁻¹ raised to that, which understates the entropy of what is loosely bound.", "°C": [200, 300, 400], "forward": {"rev-vdW-DF2_zero_point_change_to_the_top_eV": -0.01, "rev-vdW-DF2_prefactor_over_the_top_at_300_°C_per_s": "2.2e+12", "log10_rate_constant_per_s": {"rev-vdW-DF2": [12.0, 12.1, 12.1], "r²SCAN+rVV10": [11.8, 11.9, 12.0], "optB88-vdW": [11.9, 12.0, 12.1], "RPBE": [11.9, 12.0, 12.0], "range": [0.2, 0.2, 0.1], "range_without_RPBE": [0.2, 0.2, 0.1]}}, "backward": {"rev-vdW-DF2_zero_point_change_to_the_top_eV": -0.01, "rev-vdW-DF2_prefactor_over_the_top_at_300_°C_per_s": "1.4e+12", "log10_rate_constant_per_s": {"rev-vdW-DF2": [8.9, 9.5, 9.9], "r²SCAN+rVV10": [8.3, 9.0, 9.4], "optB88-vdW": [8.7, 9.4, 9.8], "RPBE": [6.3, 7.3, 8.1], "range": [2.6, 2.2, 1.8], "range_without_RPBE": [0.6, 0.5, 0.5]}}}, "in_rev-vdW-DF2": {"apart": {"SiI2N(CH3)2*": "N to 1 Si; Si to 1 Si and 1 W; I to 1 Si", "SiIN(CH3)2*": "N to 1 Si; Si to 2 Si and 1 W", "I*": "I to 1 Si"}, "along_the_path": {"before": {"eV_against_the_top_on_the_structures_mesh": -0.04, "parting_Si10–I12_Å": 2.56, "bonded": "N to 1 Si; Si to 2 Si and 1 W"}, "top": {"eV_against_the_top_on_the_structures_mesh": 0.0, "parting_Si10–I12_Å": 2.7, "bonded": "N to 1 Si; Si to 3 Si and 1 W; I to 1 Si"}, "after": {"eV_against_the_top_on_the_structures_mesh": -0.33, "parting_Si10–I12_Å": 3.88, "bonded": "N to 1 Si; Si to 2 Si and 1 W; I to 1 Si"}}, "at_the_top": {"bonds_to_the_slab_Å": {"N5–Si(s)": [1.97], "Si10–W(s)": [2.47], "Si10–Si(s)": [2.76, 2.88, 2.92], "I12–Si(s)": [2.96]}, "own_bonds_Å": {"C1–N5": 1.49, "N5–C6": 1.49, "N5–Si10": 1.92, "Si10–I11": 2.53, "Si10–I12": 2.7}, "bader_charge_e": -0.46, "bader_charges_e": {"C1": 0.27, "N5": -1.5, "C6": 0.28, "Si10": 1.11, "I11": -0.43, "I12": -0.38}, "work_function_eV": {"clean": 4.63, "with_it": 4.05}, "d_band_centre_of_the_bonded_atoms_when_clean_eV": -0.31, "largest_move_of_a_slab_atom_Å": 0.3, "wavenumbers_cm-1": "9i 37 45 65 68 103 108 160 189 211 231 241 274 319 354 381 467 507 871 994 1071 1091 1141 1199 1383 1410 1417 1420 1439 1442 2928 2935 3003 3012 3028 3036", "structure_Å": "C1 0.00 0.00 2.48; H2 -0.68 0.61 1.86; H3 -0.41 -0.08 3.50; H4 0.99 0.48 2.50; N5 0.15 -1.36 1.89; C6 1.12 -2.13 2.73; H7 1.26 -3.14 2.32; H8 0.74 -2.21 3.76; H9 2.09 -1.61 2.73; Si10 -1.43 -2.29 1.34; I11 -3.25 -1.25 2.75; I12 -1.48 -4.64 2.65; Si(s) 0.75 -1.25 0.02; W(s) -1.32 -2.63 -1.10; Si(s) -2.15 -0.23 -0.53; Si(s) -2.61 -4.56 -0.08"}}, "run_times": ["a search for a fragment's poses with the learned potential PET-MAD (96 atoms): 674 s on 16 vCPUs (Intel Xeon).", "a search for a step's saddles with the learned potential PET-MAD (96 atoms): 1,076 s on 16 vCPUs (AMD EPYC).", "rev-vdW-DF2 search for a saddle and its ends in our DFT code, with the learned potential PET-MAD choosing the steps, 2 runs (96 atoms): 594 to 1,211 s each on 16 vCPUs (Intel Xeon).", "rev-vdW-DF2 relaxation of a slab in our DFT code (84 atoms): 26 s on 16 vCPUs (AMD EPYC).", "rev-vdW-DF2 single point on a slab in our DFT code, with a search for lower electronic states, 3 runs (84 to 96 atoms): 16 to 502 s each on 16 vCPUs (AMD EPYC).", "r²SCAN+rVV10 single point on a slab in our DFT code, with a search for lower electronic states, 2 runs (84 to 96 atoms): 82 to 232 s each on 16 vCPUs (AMD EPYC, Intel Xeon).", "optB88-vdW single point on a slab in our DFT code, with a search for lower electronic states, 2 runs (84 to 96 atoms): 29 to 60 s each on 16 vCPUs (AMD EPYC, Intel Xeon).", "RPBE single point on a slab in our DFT code, with a search for lower electronic states, 2 runs (84 to 96 atoms): 19 to 36 s each on 16 vCPUs (AMD EPYC).", "searches for saddles and their ends with a learned potential, and not DFT (96 atoms): 26 s on one shared H100.", "rev-vdW-DF2 force constants of an adsorbate by finite differences in our DFT code, 2 runs (96 atoms): 552 to 638 s each on 16 vCPUs (AMD EPYC, Intel Xeon)."]}